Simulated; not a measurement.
{"formula": "K2LaBiTe4", "space_group": "P2/m", "property": "refractive index and optical absorption", "method": {"name": "r²SCAN with spin–orbit coupling, by independent particles, with the shift that would give HSE06's gap without the coupling, and without excitons, local fields or phonons", "program": "dft", "known_error": "In our tests it missed 15 measured gaps of compounds of Tl, Pb or Bi by 0.4 eV on average, mostly too low, and eight refractive indices were 4% too high."}, "notes": ["Each transition is smeared by 0.1 eV, which limits how well an onset is placed.", "r²SCAN misplaces the f levels of La, so the transitions from or to them are unreliable.", "The remaining notes are on the crystal's structure and ground state.", "Without spin–orbit coupling, the gap in r²SCAN+rVV10 of a compound of Pb, Bi or Po can be far wider than the real one, as it is in PbTe and Bi₂Te₃.", "With spin–orbit coupling a gap in r²SCAN+rVV10 is usually too narrow, so it needn't be nearer the real one than the gap without."], "structure": {"cell": {"a": 8.001, "b": 4.612, "c": 8.545, "beta": 108.18}, "sites": [["K", "1a", 0, 0, 0], ["K", "1e", 0.5, 0.5, 0], ["La", "1f", 0, 0.5, 0.5], ["Bi", "1g", 0.5, 0, 0.5], ["Te", "2m", 0.2456, 0, 0.7196], ["Te", "2n", 0.267, 0.5, 0.2833]], "relaxed_in": "r²SCAN+rVV10", "starting_structure": "a calculated one from the Alexandria database"}, "values": {"refractive_index_at_long_wavelengths": 2.93, "electronic_permittivity": 8.56, "refractive_index_at_589_nm": 3.96, "refractive_index_at_589_nm_by_polarisation": {"nearly perpendicular to the ab plane": 3.29, "at 9° from a": 4.08, "along b": 4.52}, "birefringence_at_long_wavelengths": 0.379, "birefringence_at_589_nm": 1.231, "abbe_number": null, "onset_of_direct_absorption_at_1_per_μm_eV": 1.68, "onset_above_band_gap_eV": 0.21, "onset_of_direct_absorption_at_10_per_μm_eV": 1.98, "direct_absorption_at_589_nm_per_μm": 19, "efficiency_of_an_ideal_solar_cell_0.5_μm_thick_by_direct_absorption_percent": 25.0}, "ground_state": {"method": "r²SCAN+rVV10", "program": "dft", "energy_above_hull_meV_per_atom": 11, "magnetic_order": "none"}, "notes_on_the_results": {"notes": ["Every transition is moved up by 0.30 eV, which without the coupling would make the least direct gap 2.23 eV, as in HSE06. The coupling narrows r²SCAN's least direct gap by 0.60 eV, to 1.33 eV, which the shift makes 1.62 eV. It narrows r²SCAN's band gap by 0.64 eV, and the same change turns the 2.11 eV in HSE06 into 1.47 eV.", "Some polarisation reaches 1 per μm at 1.63 eV, and at 1.78 eV all of them do, a spread of 0.14 eV. The first polarisation lies along b and the last at 42° from c, 90° apart.", "Up to 9 eV, the mean ε₂, smoothed by 0.1 eV, has peaks of 11 at 2.5 eV and 11 at 3.7 eV.", "Light of 589 nm lies above the direct gap, so the index there is the real part of a complex one, which we haven't tested and which can change fast with the wavelength. The mean index doesn't rise from 656 nm to 486, where it is 3.82 and 3.18, so it has no Abbe number.", "Sunlight (AM1.5G) offers 30.2 mA/cm² above the band gap of 1.47 eV, of which a film 500 nm thick on a mirror, with no reflection at its front, absorbs 23.4 by direct transitions. With only the radiative loss of a perfect absorber with that gap, a film's efficiency would be 25.0%.", "Without the coupling, by the same functional and shift, absorption would reach 1 per μm at 2.34 eV, which is 0.23 eV above its band gap of 2.11 eV; the spread between polarisations would be 0.28 eV; the index at 589 nm would be 3.36; a film's efficiency would be 14.4%."]}, "run_times": {"this_property": ["r²SCAN single point, 2 runs (8 atoms): 5 s (32 k-points) and 12 s (140 k-points) on 4 vCPUs (AMD EPYC).", "r²SCAN single point with band energies, 2 runs (8 atoms, 32 k-points): 12 s (bands at 37 k-points) and 26 s (bands at 88 k-points) on 4 vCPUs.", "HSE06 single point with band energies (8 atoms, 45 k-points, bands at 8 k-points): 20 s on 16 vCPUs (Intel Xeon).", "r²SCAN+SOC single point with band energies (8 atoms, 32 k-points, with a search for the band edges over many further k-points): 10 s on 16 vCPUs (Intel Xeon).", "r²SCAN+SOC single point with independent-particle optics (8 atoms, 48 k-points, 1,296-point k-mesh for the optics, 234 bands): 12 min on 16 vCPUs (Intel Xeon).", "r²SCAN single point with independent-particle optics (8 atoms, 48 k-points, 1,296-point k-mesh for the optics, 117 bands): 68 s on 16 vCPUs (Intel Xeon).", "r²SCAN single point with independent-particle optics (8 atoms, 54 k-points, 117 bands, k·p interpolation between the k-points): 70 s on 4 vCPUs (Intel Xeon).", "Together these used 3.8 vCPU-hours."]}}